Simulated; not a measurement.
{"formula": "K2Au(IO3)5", "space_group": "Cmc2_1", "property": "band gap", "method": {"name": "HSE06, without phonons or spin–orbit coupling, but for the values that name the coupling", "program": "dft", "known_error": "In our tests on 150 semiconductors to which it gave 1 to 4 eV, HSE06 missed the measured gap by 0.3 eV on average, and was up to about 1 eV too narrow in ionic ones."}, "notes": ["HSE06's band edges were sought on its k-mesh, at points where the ground state's bands lie at or near their edges, and where its own levels pointed to a narrower gap. So a place that symmetry doesn't fix is usually taken from those bands, and is only rough.", "The change that spin–orbit coupling makes to the gap is from HSE06 made self-consistent with it.", "In our tests on 16 gaps under 4 eV, HSE06 with the coupling was 0.2 eV narrower than measured on average, and it can be 1 eV narrower in an ionic crystal.", "Coordinates of k are in the reciprocal axes of the conventional cell."], "values": {"band_gap_eV": 3.34, "gap_type": "indirect", "valence_top_at": "near k = (0.42, 0.47, 0)", "conduction_bottom_at": "zone-boundary point k = (0, 1, 0)", "least_direct_gap_eV": 3.44, "least_direct_gap_at": "near k = (0, 0.84, 0)", "band_gap_with_spin_orbit_eV": 3.39, "least_direct_gap_with_spin_orbit_eV": 3.47}, "structure": {"cell": {"a": 11.575, "b": 11.733, "c": 11.542}, "sites": [["K", "8b", 0.2301, 0.2383, 0], ["Au", "4a", 0, 0.0119, 0.1127], ["I", "4a", 0, 0.2388, 0.2763], ["I", "4a", 0, 0.256, 0.7199], ["I", "4a", 0, 0.501, 0.991], ["I", "8b", 0.2433, 0.4831, 0.2432], ["O", "4a", 0, 0.1567, 0.5901], ["O", "4a", 0, 0.1821, 0.122], ["O", "4a", 0, 0.3635, 0.919], ["O", "8b", 0.1169, 0.3422, 0.6643], ["O", "8b", 0.1189, 0.4298, 0.4147], ["O", "8b", 0.1206, 0.1582, 0.3307], ["O", "8b", 0.1454, 0.3931, 0.1623], ["O", "8b", 0.1586, 0.1203, 0.8036], ["O", "8b", 0.1715, 0.0159, 0.1057]], "relaxed_in": "r²SCAN", "starting_structure": "a calculated one from the Materials Project"}, "ground_state": {"method": "r²SCAN", "program": "dft", "energy_above_hull_meV_per_atom": 0, "band_gap_eV": 2.41, "band_gap_with_spin_orbit_eV": 2.44, "magnetic_order": "none"}, "run_times": {"this_property": ["HSE06 single point with band energies (46 atoms, 16 k-points, bands at 5 k-points): 1.7 min on 32 vCPUs (Intel Xeon).", "HSE06 single point with band energies (46 atoms, 4 k-points, bands at 2 k-points): 54 s on 16 vCPUs (Intel Xeon).", "HSE06+SOC single point with band energies (46 atoms, 4 k-points, bands at 2 k-points): 1.9 min on 32 vCPUs (AMD EPYC).", "Together these used 2.2 vCPU-hours."]}}